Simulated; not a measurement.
{"film": "amorphous In–Ga–Zn oxide (In:Ga:Zn = 5:1:3)", "defect": "one Cl in place of an O", "series": "Cl atoms in place of O in amorphous In–Ga–Zn oxide (In:Ga:Zn = 5:1:3), from site to site", "method": "Plane-wave PAW DFT in our DFT code, at the one k-point (¼, ¼, ¼) and at the film's own fixed lattice. r²SCAN found the structures, with the middle of a smooth cutoff at 330 eV in the searches and then at 540 eV. HSE06, DD-PBE0 and HISS are single points at those structures, at 510 eV. DD-PBE0 has 1/ε∞ = 0.255 of exact exchange, by the film's calculated ε∞, and HISS is a double range-separated hybrid. An even number of electrons was relaxed without spin, and then tested for a lower magnetic state in r²SCAN, but not in the hybrids. \"HSE06, relaxed\" is no single point, but has each structure converged again in HSE06. At each charge DFT relaxed starting structures about the site. Where a first round of those gave a form of the wanted sort, with an even number of electrons, a learned potential proposed more. The lowest form of that sort was taken, which needn't be the lowest in the cell. Where hops were searched, it then settled, step by step, into any lower minimum that it reaches with its charge kept, either over less than 0.2 eV or, if that minimum is no hop away, by a way no higher than its lowest hop. The film wasn't annealed about it. At +1 it's the ion Cl⁻ at the chosen O's site, or within 2.5 Å of it. At −1, r²SCAN searched for a form that traps two further electrons on metals, of which one lies within 4.2 Å of that site or of the ion. Where there is none, or the level (+1/−1) lies over the conduction edge, it's a shallow donor as far as this search shows, and any such trap is at most metastable. Its starts had the ion at or beside its site, so that form and level are for an ion that has had no time to diffuse away. Parting into a neutral vacancy and a distant ion is often lower, and is estimated apart, where both were calculated. That adds the vacancy's formation energy to that of the added ion that is its cell's lowest in r²SCAN, with no interaction or barrier. Charge 0 wasn't searched, since all three traps of one electron that we tested gave it to the band in a larger cell. A formation energy has the Fermi level at the same method's conduction edge, counts Cl from ½Cl₂ and O from ½O₂ at rest, and has Kumagai and Oba's correction for a charge's images. A level (q/q′) is the Fermi level at which those charges' lowest forms tie. Unless they say otherwise, levels are counted from the same method's conduction edge in the perfect cell, with its atoms at rest, so a positive one is in the band. The valence edge is that cell's highest filled level, and a level under it means that the holes would rather be in the band. Two charges' forms may lie at different places, and what is calculated from both then includes the energy of that move. The edges are from a 2×2×2 mesh through Γ. Electrons that spread over more than a quarter of the atoms are the band's, and give no value. Atoms' charges and spins, lengths and harmonic wavenumbers are r²SCAN's, the last with all but the defect's own atoms held. A free energy adds the ideal gases, those atoms' modes and an O₂'s spin states, less the chosen O's three modes for each O of the film that those atoms include or replace, and no other change in the film's vibrations or edges. To see whether the glass itself had relaxed, each of r²SCAN's forms was undone and relaxed, which can miss a gain. A form one hop away wasn't, and may include one. It's the end of a hop that was recorded, and others may end lower. In, Ga and Zn count as bonded to O, F or N within 2.65, 2.35 and 2.5 Å, and to Cl within 0.35 more. Two anions are bonded within 2.1 Å, or 2.3 with Cl. A metal's count of O leaves out an added O₂. Its bond to O is broken or made if it passes that length by 0.15 Å on both sides. Coordinates are in Å from the middle of the defect's anions, or from the O that has most of a lone hole, as are a form's distances to the chosen site and to other forms. The film's change leaves out any atom that is added or taken out, with its bonds.", "film's_making": "The film is modelled by 6 cubic, periodic and stoichiometric cells of 168 atoms, with no surface and no hydrogen of their own. A learned potential cooled each from a melt, at 10 K/ps from 1,900 to 700 K, at no pressure. 2 more of this film's cells were dropped for beginning to crystallise. r²SCAN relaxed the cells to zero pressure, though a cube keeps a shear stress of about 1 GPa, and aged them: it put a vacancy (neutral, and +2) or a proton at each O, or a hydride beside each metal atom, relaxed, undid that and relaxed again, and kept any form that was over 0.04 eV lower with no O–O or metal–metal bond. A wider search can still find lower ones. A sputtered or ALD film isn't made so, and its structure may differ.", "known_errors": "At 30 sites of ten such defects in three compositions, r²SCAN's search was repeated with up to twice the starts and other random shakes. Of their 55 forms, 51 kept their energy within 0.05 eV. The other four differed by 0.3 to 0.5 eV (20 to 35% of r²SCAN's mean gap), two each way, so a search can miss a lower form. The two that fell were among the five traps beside F or Cl, so the level (+1/−1) may well be too high, there by 0.15 eV. In cells four times as large, relaxed again in r²SCAN at the lower cutoff and with no new search, 55 formation energies moved by 0.13 eV, and 39 levels by 0.12 (root mean squares; both about 9% of that gap). Those of charged added O, of two holes and of two trapped electrons moved by up to 0.5. At the same structures, 16 r²SCAN levels differed in VASP by 0.04 eV, and 47 formation energies by 0.08 (root mean squares; 3 and 6% of that gap). At 15 sites this defect's formation energy at +1 was higher there, by 0.13 eV (9%) on average, for a reason that we haven't traced. From each method's conduction edge, 27 two-electron levels of added O, and of N, F or Cl in an O's place, lay on average 0.60 eV higher in r²SCAN than in the RPA with G₀W₀'s edge, and 0.42 higher in HSE06 (20 and 14% of G₀W₀'s gap). DD-PBE0's and HISS's differed from the RPA's by 2 and 4% of it (root mean squares).", "lab_check": "No energy or level of this defect in an amorphous film was compared with a measurement, so those and their trends with composition are unchecked. In crystals, the enthalpies of making ZnCl₂, GaCl₃ and InCl₃ from their metals' oxides and Cl₂, with O₂ given off, were compared with measured ones, at 298 K and with r²SCAN's harmonic modes. HSE06's were 0.06 eV off for each Cl (a root mean square; 25% of these small enthalpies), within our bar of 0.2 eV, r²SCAN's 28%, DD-PBE0's 24% and HISS's 9%. HSE06's changes between metals were off by 12% of the measured changes, within our bar of 50%. None has dispersion, which would lower these open crystals, so errors may cancel there. HSE06's gap of amorphous InGaZnO₄ is 21% under measured ones, and DD-PBE0's and HISS's are 8 to 9% over.", "cell": {"atoms": "In40 Ga8 Zn24 O96", "side_Å": 12.97, "film's_density_g/cm³": 6.31}, "site": "cell 2, site 94 (In3Zn), an O that was chosen at random, apart from its cell's others", "that_O_in_the_perfect_film": {"its_metals_(and_how_many_O_each_has)": "In at 2.07 Å (6 O), Zn at 2.15 Å (5 O), In at 2.23 Å (6 O), In at 2.34 Å (6 O)", "Bader_charge_e": -1.27, "electron's_potential_energy_over_the_mean_at_O_eV": 0.31, "atoms_within_3.5_Å_of_it_xyz": "O 0.00 0.00 0.00; In 0.97 -1.82 -0.21; Zn -0.42 -0.35 2.08; In -0.07 1.34 -1.79; In -2.29 -0.45 0.07; O -2.13 1.41 -0.95; O -1.52 -2.33 -0.78; O 0.85 -1.91 2.00; O -2.19 1.00 1.77; O -0.81 -0.33 -2.96; O -2.07 -1.64 1.95; O 0.80 3.15 -0.96"}, "cell's_gap_eV": {"r²SCAN": 1.18, "HSE06": 2.23, "DD-PBE0": 2.97, "HISS": 3.12, "HSE06, relaxed": 2.28}, "calculated_static_permittivity_in_the_correction": 14.3, "charges": [{"charge": "+1", "starting_structures": "22", "it_is": "a chloride ion", "its_anions": [{"atom": "Cl", "its_metals_(and_how_many_O_each_has)": "In at 2.50 Å (5 O), In at 2.64 Å (5 O), Zn at 2.74 Å (4 O)", "Bader_charge_e": -0.64}], "from_the_chosen_site_Å": 0.81, "film's_change": {"furthest_move": "Zn by 0.42 Å", "bonds_broken": "1 In–O"}, "atoms_within_3.5_Å_xyz": "Cl 0.00 0.00 0.00; In 0.29 -2.45 -0.39; In -0.72 1.09 -2.29; Zn -1.25 -1.03 2.20; O 0.13 -2.44 1.81; O 0.21 2.75 -1.28; O -2.69 0.85 -1.17; O 2.84 0.49 -1.32; In -3.09 -0.91 -0.04; O 2.39 0.26 2.17; O -2.85 0.49 1.57; O 2.43 -2.26 -0.04; O -1.99 -2.59 -0.82; O -0.36 0.14 3.37; O -1.32 -0.78 -3.14", "its_own_atoms'_wavenumbers_cm⁻¹": [258, 189, 148], "formation_energy_eV": {"r²SCAN": 0.11, "HSE06": 0.32, "DD-PBE0": 0.63, "HISS": 0.64, "HSE06, relaxed": 0.37}, "of_which_the_images'_correction_in_r²SCAN_eV": 0.1, "to_add_for_a_free_energy_eV": {"against": "1 bar of Cl₂ and 0.2 bar of O₂", "100 °C": -0.03, "250 °C": -0.05}}, {"charge": "−1", "starting_structures": "37, of which 37 shared their charge with a band, or had no bond to hold it", "no_form": "r²SCAN found none here, and the hybrids weren't tried."}], "levels_from_the_conduction_edge_eV": "None was found: in r²SCAN no form kept further electrons at the defect, so there it's probably a shallow donor.", "note_on_the_runs": "A run of rough relaxations has up to four, with the time of all and the steps of the longest.", "run_times": ["rough r²SCAN relaxations of a search, in our DFT code, 18 runs (168 atoms): 226 to 1,209 s each on 4 vCPUs (AMD EPYC, Intel Xeon).", "relaxations with a learned potential, and not DFT (168 atoms): 7 s on one shared H100.", "r²SCAN relaxation and single point, in our DFT code, 2 runs (168 atoms): 267 to 330 s each on 8 vCPUs (AMD EPYC 9755, Intel Xeon).", "single points in HSE06, DD-PBE0, HISS, with the search for lower states, in our DFT code (168 atoms): 51 s on one H100.", "HSE06 relaxation and single point, in our DFT code (168 atoms): 35 s on one H100.", "r²SCAN force constants by finite differences, in our DFT code, 2 runs (168 atoms): 277 to 505 s each on 8 vCPUs (AMD EPYC 9755, Intel Xeon).", "the molecule Cl₂ in each method, with its modes, in our DFT code (2 atoms): 215 s on 8 vCPUs (AMD EPYC 9755).", "the molecule O₂ in each method, in our DFT code (2 atoms): 43 s on one H200.", "rough r²SCAN relaxations of a search, in our DFT code (168 atoms): 31 s on 8 vCPUs (AMD EPYC).", "single points in HSE06, DD-PBE0, HISS, with the search for lower states, in our DFT code (168 atoms): 52 s on one H200.", "HSE06 relaxation and single point, in our DFT code (168 atoms): 25 s on one H200.", "single points in r²SCAN, HSE06, DD-PBE0, HISS, with the search for lower states, in our DFT code (168 atoms): 128 s on one H200.", "single points in HSE06, with the search for lower states, in our DFT code (168 atoms): 43 s on one H200."]}